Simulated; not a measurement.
{"formula": "SrVO3", "space_group": "I4/mcm", "property": "Bader charges", "method": {"name": "r²SCAN+U (U = 1 eV on V), with Bader's analysis of the density", "program": "our DFT code", "known_error": "In our tests on over 100 crystals, our DFT code's and VASP's mean charges of an element differed by 0.01 e in the median, and by about 0.3 e at most, in perchlorates, where our DFT code's match a calculation with all the electrons."}, "notes": ["Sites are numbered by element in the order of the structure's list, and are given only where an element's atoms differ by 0.05 e or more.", "A Bader charge is not an oxidation state: in a salt it's usually smaller, and in an alloy it also counts how the atoms share the space.", "Our own script averages the atoms' charges, and gives any maximum of the density on a bond between two like atoms of a non-metal or metalloid to those atoms.", "The remaining notes are on the crystal's structure and ground state.", "r²SCAN+U can choose the wrong magnetic order, or give one to a crystal that really has none.", "A U can give moments to a compound with one d electron that really has none, as it does the metal SrVO₃, and VO₂, whose ions really pair.", "With a U, an order of the d orbitals can distort a crystal far more than it really does."], "structure": {"cell": {"a": 5.403, "c": 7.871}, "sites": [["Sr", "4a", 0, 0, 0.25], ["V", "4d", 0, 0.5, 0], ["O", "4b", 0, 0.5, 0.25], ["O", "8h", 0.2416, 0.7416, 0]], "relaxed_in": "r²SCAN+U (U = 1 eV on V)", "starting_structure": "a calculated one from the Open Quantum Materials Database"}, "values": {"mean_charges_e": {"Sr": 1.63, "V": 2.21, "O": -1.28}, "charges_of_unlike_sites_e": {"O1": -1.32, "O2": -1.26}, "mean_basin_volumes_Å3": {"Sr": 15.1, "V": 6.7, "O": 11.9}}, "ground_state": {"method": "r²SCAN+U", "program": "our DFT code", "energy_above_hull_meV_per_atom": 0, "magnetic_order": "antiferromagnetic"}, "notes_on_the_results": {"notes": ["The remaining notes are on the crystal's structure and ground state.", "The crystal's relaxation began in space group C2/m with 10 atoms in the primitive cell, and ended within 0.03 Å of the higher symmetry of space group I4/mcm."]}, "run_times": {"this_property": ["Our DFT code, r²SCAN+U single point with Bader charges (20 atoms, 450 k-points, spin-polarised): 2.5 min on 16 vCPUs (AMD EPYC)."]}}